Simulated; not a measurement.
{"formula": "ZnAs2O4", "space_group": "P2_1/c", "property": "point defect", "of": {"defect": "O vacancy", "site": ["O", "4e", 0.496, 0.2372, 0.6936]}, "method": {"name": "HSE06 supercell at one k-point, with the atoms held where r²SCAN+rVV10 left them after a search in PBEsol, and corrected for its size", "program": "VASP 6.6.1, with our DFT code for the band gap and the permittivities, and pydefect 0.10.1 for the correction", "known_error": "Seven anion vacancies' levels were 0.5 eV from measured ones on average."}, "notes": ["Charges from +2 to −2 were calculated, in a supercell of 112 atoms whose images lie 10.0 Å apart. There, at one mean-value k-point, away from Γ, VASP relaxed 16 defect structures with PBEsol, and then, with r²SCAN+rVV10, the best at each charge that the defect held. A relaxation stops, often at its first step in the second functional, once it is predicted to gain under 4 meV more in the first or 8 meV in the second, and that gain is counted. One that runs out of steps may have up to 50 meV left. The size correction (after Kumagai and Oba) uses a static permittivity of 6.7 to 9.8 by axis. Of three sites it is on the one that is lowest at a charge of +2, by 0.14 and 1.02 eV in PBEsol. Its other charges were started only there, and on another site its levels may differ. Of the four sites that O has, only three were calculated.", "The remaining notes are on the crystal's structure and ground state.", "The gap in r²SCAN+rVV10 is typically 20 to 30% too narrow, by our tests."], "caution": "Some of these results are doubtful; see the notes after them.", "values": {"host_band_gap_eV": 4.84, "stable_charges": [2, 0, -2], "transition_levels": [{"charges": "+2/0", "above_valence_band_eV": 2.07, "below_conduction_band_eV": 2.77}, {"charges": "0/-2", "above_valence_band_eV": 3.76, "below_conduction_band_eV": 1.08}]}, "structure": {"cell": {"a": 4.531, "b": 4.989, "c": 17.469, "beta": 91.07}, "sites": [["Zn", "4e", 0.2452, 0.0122, 0.2487], ["As", "4e", 0.0094, 0.7267, 0.0906], ["As", "4e", 0.4926, 0.7175, 0.9068], ["O", "4e", 0.0093, 0.2346, 0.8091], ["O", "4e", 0.1097, 0.6204, 0.9117], ["O", "4e", 0.3915, 0.6295, 0.0836], ["O", "4e", 0.496, 0.2372, 0.6936]], "relaxed_in": "r²SCAN+rVV10", "starting_structure": "a measured one from the Crystallography Open Database"}, "ground_state": {"method": "r²SCAN+rVV10", "program": "our DFT code", "energy_above_hull_meV_per_atom": 0, "magnetic_order": "none"}, "notes_on_the_results": {"notes": ["VASP then ran HSE06 on five of the defect's structures and on the perfect cell, with the atoms held. Those are the states that were stable in r²SCAN or might become so, and the hybrid hasn't tested any other charge. The valence-band top is the perfect cell's highest level, moved by r²SCAN's step from its k-point to the true top, and the gap of 4.8 eV is HSE06's by our DFT code.", "As the Fermi level rises through the gap, the defect's charge goes from +2 to 0, then −2. (+2/0) lies 2.07 eV above the valence-band top and 2.77 eV below the conduction-band bottom. It takes more than one electron at once (negative U), and there the charge +1 lies 0.24 eV higher. (0/−2) lies 3.76 eV above the valence-band top and 1.08 eV below the conduction-band bottom. It takes more than one electron at once (negative U), and there the charge −1 lies 0.19 eV higher.", "Counting from the valence-band top, the study from r²SCAN+rVV10's energies, in the same gap, has (+2/0) at 1.93 eV; (0/−2) at 3.60 eV.", "At a charge of +2, its nearest As (at first 1.76 Å away) moves about 0.75 Å outwards, and its 2 nearest Zn (at first 1.96 Å away) move about 0.65 Å outwards. At a charge of 0, its nearest As (at first 1.76 Å away) moves about 0.4 Å inwards, and its 2 nearest Zn (at first 1.96 Å away) move about 0.25 Å inwards. At a charge of −2, its nearest As (at first 1.76 Å away) moves about 0.85 Å inwards, and its 2 nearest Zn (at first 1.96 Å away) move about 0.15 Å inwards.", "HSE06 often makes so wide a gap too narrow, by a few tenths of an eV or, in the widest, by over 2 eV, so levels may lie further from one edge or both than is given, and one just inside the true gap may be missed.", "The remaining notes are on the crystal's structure and ground state.", "An estimate puts this formula's other structure higher. It rests on a stored DFT result in our DFT code's r²SCAN+D4, shifted by a fit to the scale of our DFT code's r²SCAN+rVV10. Only the shift depends on a structure that a learned potential relaxed."]}, "run_times": {"this_property": ["Our DFT code, r²SCAN single point, 2 runs (28 atoms): 12 s (24 k-points) and 58 s (96 k-points) on 4 vCPUs (Intel Xeon).", "Our DFT code, r²SCAN single point with band energies, 4 runs (28 atoms): from 17 s (50 k-points, bands at 4 k-points) to 98 s (24 k-points, bands at 32 k-points) on 4 vCPUs, summing to 4.3 min.", "Our DFT code, HSE06 single point with band energies (28 atoms, 18 k-points, bands at 2 k-points): 3.2 min on 16 vCPUs (Intel Xeon Platinum 8124M).", "Our DFT code, r²SCAN DFPT Γ-point phonons, permittivity and Born charges with their ground state (28 atoms, 24 k-points, further k-points of its own for the field's response): 3.6 min on 4 vCPUs (AMD EPYC).", "pydefect, finite-size charge corrections, 20 runs: 3 to 4 s each on 4 vCPUs (AMD EPYC), summing to 65 s.", "Its runs, timed or not, include those on the perfect crystal, and the semilocal search for the defect's structures."]}}